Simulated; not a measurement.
{"formula": "MoPd2Pt", "space_group": "I4/mmm", "property": "relaxed structure and formation energy", "method": {"name": "r²SCAN", "program": "dft", "known_error": "On alloys and other crystals with few anions or none in our tests, it missed measured formation enthalpies by 0.05 eV per atom and volumes by 1.5% on average. Its competing phases and elements may have used any of our builds. Put on one zero, their energies agreed within 0.13 meV per atom in nine of ten, but about one magnetic run in fifty ended in another state."}, "notes": ["A learned potential took the relaxation's first steps, and DFT finished it. No distortion of lower symmetry was looked for, except any that an order of spins or orbitals brings, so the crystal may be unstable against one.", "The values with spin–orbit coupling rest on a further run, with no atom moved. All the others leave it out.", "The hull is built from a list of measured and predicted phases of these elements, in the same method. Most of those were relaxed by a learned potential and then loosely by DFT, which in a few left the potential's cell as it was.", "In our tests the cohesive energies of 22 transition metals missed by 0.4 eV per atom on average, and a compound carries its elements' errors in proportion.", "The states at the Fermi level are averaged over about 0.1 eV.", "The formation energy is relative to bcc Mo, fcc Pd (ferromagnetic in r²SCAN, unlike the real metal; the moments lower that metal by about 10 meV per Pd atom) and fcc Pt.", "Our list of phases has no other structure of this formula, so none was compared."], "structure": {"cell": {"a": 3.837, "c": 8.112}, "sites": [["Mo", "2a", 0, 0, 0], ["Pd", "4d", 0, 0.5, 0.25], ["Pt", "2b", 0, 0, 0.5]], "relaxed_in": "r²SCAN", "before_relaxation": {"source": "a calculated one from the Alexandria database", "space_group": "I4/mmm", "cell": {"a": 3.871, "c": 8.166}, "sites": [["Mo", "2a", 0, 0, 0], ["Pd", "4d", 0, 0.5, 0.25], ["Pt", "2b", 0, 0, 0.5]]}}, "values": {"formation_energy_eV_per_atom": -0.136, "energy_above_hull_meV_per_atom": 75, "cohesive_energy_eV_per_atom": 5.01, "band_gap_eV": 0.0, "states_at_fermi_level_per_eV_per_atom": 0.6, "unenhanced_sommerfeld_coefficient_mJ_per_K2_per_mol_of_atoms": 1.4, "density_g_per_cm3": 14.01, "volume_Å3_per_atom": 14.93, "magnetic_order": "none", "formation_energy_with_spin_orbit_eV_per_atom": -0.131, "band_gap_with_spin_orbit_eV": 0.0, "states_at_fermi_level_with_spin_orbit_per_eV_per_atom": 0.6, "dimensions_of_bonding": 3, "is_polar": false, "nearest_neighbours_Å": {"Mo–Pt": 2.71, "Pd–Pd": 2.71}, "neighbours": {"Mo": "4 Pt at 2.71 Å and 8 Pd at 2.79 Å [cuboctahedron]", "Pd": "4 Pd at 2.71 Å, 4 Mo at 2.79 Å and 4 Pt at 2.79 Å [cuboctahedron]", "Pt": "4 Mo at 2.71 Å and 8 Pd at 2.79 Å [cuboctahedron]"}, "shortest_distances_of_other_pairs_Å": {"Mo–Mo": 3.84, "Pt–Pt": 3.84}, "lowest_mixture_of_other_formulas": [{"formula": "MoPd8", "space_group": "I4/mmm", "share_of_atoms": 0.562, "formation_energy_eV_per_atom": -0.092, "structure_is_from": "Alexandria"}, {"formula": "MoPt", "space_group": "Pmma", "share_of_atoms": 0.25, "formation_energy_eV_per_atom": -0.348, "structure_is_from": "the Materials Project"}, {"formula": "MoPt2", "space_group": "Immm", "share_of_atoms": 0.188, "formation_energy_eV_per_atom": -0.387, "structure_is_from": "the Materials Project"}], "energy_above_that_mixture_meV_per_atom": 75}, "notes_on_the_results": {"notes": ["No lower state came from starting with parallel or opposed spins. The first, coarse run had moments, which died in the relaxation."]}, "run_times": {"relaxation_and_ground_state": ["The learned potential PET-MAD, first guess at the structure, which DFT may not use (4 atoms): 15 s on 4 vCPUs (AMD EPYC).", "r²SCAN single point, 8 runs: from 5 s (4 atoms, 600 k-points, light settings) to 31 s (8 atoms, 300 k-points, spin-polarised, light settings) on 4 vCPUs (Intel Xeon), summing to 2.0 min.", "r²SCAN relaxation, 2 runs (4 atoms, 600 k-points, spin-polarised, 5 steps): 21 to 29 s each on 4 vCPUs (Intel Xeon).", "r²SCAN relaxation (4 atoms, 3,456 k-points, 5 steps): 10 s on 16 vCPUs (Intel Xeon).", "r²SCAN single point with band energies (4 atoms, 800 k-points, bands at 301 k-points): 20 s on 4 vCPUs (Intel Xeon).", "r²SCAN single point with density of states (4 atoms, 3,087 k-points): 26 s on 4 vCPUs (Intel Xeon).", "r²SCAN+SOC single point with density of states (4 atoms, 3,087 k-points): 14 s on 16 vCPUs (AMD EPYC).", "Together these used 22 vCPU-minutes."]}}